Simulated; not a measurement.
{"material": "ZnS₀.₃₁₂₅Te₀.₆₈₇₅/InAs₀.₁₂₅P₀.₈₇₅ on InP(110)", "family": "junctions between semiconductors of different families", "design": {"substrate": "InP", "face": "110", "first": "ZnS0.3125Te0.6875", "second": "InAs0.125P0.875"}, "junction": "ZnS₀.₃₁₂₅Te₀.₆₈₇₅/InAs₀.₁₂₅P₀.₈₇₅ on InP(110)", "substrate": "InP", "face": "110", "method": "VASP. Each layer is strained to the substrate's lattice and relaxed in r²SCAN+rVV10. Its band edges are HSE06's, plus the shift that spin–orbit coupling gives the valence edge in r²SCAN. A superlattice of the two, relaxed in r²SCAN, lines them up. An alloy's conduction edge is the centre of its lowest unfolded valley. Its valence edge comes from the centre of its cell's three top levels, split again by the standard three-band formula, with its parents' calculated splitting under this strain and the cell's own strength of spin–orbit coupling.", "check_against_measurements": {"summary": "Against 14 measured junctions between families, the barrier for holes missed by 0.38 eV on average and by up to 0.75. Ten have germanium or its tin alloy as one side, six of them from one laboratory, and all ten steps came out too large in size. Only two join a III–V to a II–VI, and both came out about 0.2 eV too small. The other two, with silicon and copper chloride, came out 0.6 eV too small, and silicon-rich layers were left out of these rules after that was seen. Ten were measured on (001), where the offset depends on the interface's make-up, and all were calculated on (110). Barriers for electrons missed by 0.34 on average, their changes were no better than predicting none, and the gaps weren't scored.", "properties": {"barrier for holes": {"bar": "missed, with values 0.38 eV off on average against a bar of 0.34, though its error in a change is 0.17 where predicting no change has 0.49", "least_change_taken_as_resolved": "0.65 eV"}}, "failed": {"barrier for electrons": "an error in a change of 0.34 eV, against a bar of 0.17 and 0.33 for predicting no change"}}, "limits": "The atoms are at rest and the interfaces abrupt. Each layer is taken as coherent and uniform, whether or not it could be grown so. This method's gaps are mostly too small, by up to about 0.3 eV in cubic III–V compounds, 0.5 in cubic II–VI ones and 0.9 in ZnO, so it can close a narrow gap that is really open. Real interfaces between families mix and dope each other, which is left out. Against the centre of the top levels in cells of 256 atoms, in r²SCAN without spin–orbit coupling, an alloy's valence edge was mostly within 0.04 eV, but up to 0.12 too low in alloys of very unlike anions, whose highest, partly localised level lay up to 0.18 above it. The small cell also mixes the valleys, so the conduction edge can lie 0.3 eV above the cell's lowest level, and is then uncertain by about 0.1.", "definition": "A barrier is the step in energy that a carrier meets in passing from the first layer into the second, as the mean of the superlattice's two interfaces. For electrons it is the second layer's conduction edge less the first's, and for holes the first layer's valence edge less the second's.", "barriers_eV": {"HSE06": {"electrons": -0.574, "holes": -0.091}, "HSE06 with spin–orbit coupling": {"electrons": -0.574, "holes": 0.094}}, "alignment_as_calculated": "of type II, with electrons in the second layer and holes in the first, whose edges lie 1.15 eV apart, though its smaller barrier is near enough to zero for the method's error to change the type", "first_layer": {"material": "ZnS0.3125Te0.6875", "cell": "one special quasirandom structure of 32 atoms", "unstrained_a_by_Vegards_law_A": 5.863, "mean_strain_in_plane_percent": 0.38, "strain_along_growth_axis_percent": -0.12, "mean_tensile_stress_in_plane_GPa": 0.5, "mean_bond_lengths_A": {"Zn–S": 2.394, "Zn–Te": 2.62}, "band_gap_eV": {"HSE06": 1.946, "HSE06 with spin–orbit coupling": 1.724}, "HSE06_valleys_above_conduction_edge_eV": {"Γ": [0.0], "L": [0.87, 0.87, 0.89, 0.93], "X": [1.15, 1.15, 1.13], "Δ": [1.18, 1.18, 1.15]}, "splitting_of_top_two_valence_bands_from_its_parents_under_this_strain_eV": 0.027, "small_cells_own_highest_level_above_the_valence_edge_eV": 0.05, "structure_before_relaxing": {"cell_A": [[8.323, 0.0, 0.0], [0.0, 11.77, 0.0], [0.0, 0.0, 8.273]], "symbols": ["Zn", "S", "Zn", "S", "Zn", "Te", "Zn", "Te", "Zn", "Te", "Zn", "Te", "Zn", "Te", "Zn", "Te", "Zn", "Te", "Zn", "S", "Zn", "Te", "Zn", "S", "Zn", "S", "Zn", "Te", "Zn", "Te", "Zn", "Te"], "positions_A": [[0.0, 0.0, 1.034], [0.0, 1.471, 3.102], [2.081, 2.942, 3.102], [2.081, 4.414, 1.034], [0.0, 0.0, 5.171], [0.0, 1.471, 7.239], [2.081, 2.942, 7.239], [2.081, 4.414, 5.171], [0.0, 5.885, 1.034], [0.0, 7.356, 3.102], [2.081, 8.828, 3.102], [2.081, 10.299, 1.034], [0.0, 5.885, 5.171], [0.0, 7.356, 7.239], [2.081, 8.828, 7.239], [2.081, 10.299, 5.171], [4.161, 0.0, 1.034], [4.161, 1.471, 3.102], [6.242, 2.942, 3.102], [6.242, 4.414, 1.034], [4.161, 0.0, 5.171], [4.161, 1.471, 7.239], [6.242, 2.942, 7.239], [6.242, 4.414, 5.171], [4.161, 5.885, 1.034], [4.161, 7.356, 3.102], [6.242, 8.828, 3.102], [6.242, 10.299, 1.034], [4.161, 5.885, 5.171], [4.161, 7.356, 7.239], [6.242, 8.828, 7.239], [6.242, 10.299, 5.171]]}, "structure_after_relaxing": {"cell_A": [[8.323, 0.0, 0.0], [0.0, 11.77, 0.0], [0.0, 0.0, 8.281]], "symbols": ["Zn", "S", "Zn", "S", "Zn", "Te", "Zn", "Te", "Zn", "Te", "Zn", "Te", "Zn", "Te", "Zn", "Te", "Zn", "Te", "Zn", "S", "Zn", "Te", "Zn", "S", "Zn", "S", "Zn", "Te", "Zn", "Te", "Zn", "Te"], "positions_A": [[-0.021, 0.165, 1.225], [-0.031, 1.633, 3.077], [1.935, 2.966, 2.964], [2.082, 4.431, 1.11], [-0.005, 0.196, 4.98], [-0.021, 1.597, 7.268], [2.089, 3.132, 7.439], [2.082, 4.414, 5.143], [-0.011, 5.614, 1.062], [-0.011, 7.249, 3.079], [2.276, 8.596, 3.091], [2.068, 10.293, 1.08], [-0.177, 5.723, 5.152], [-0.023, 7.208, 7.271], [2.055, 8.783, 7.226], [2.063, 10.299, 5.103], [4.179, 0.034, 1.033], [4.181, 1.609, 3.081], [6.37, 3.079, 3.084], [6.243, 4.415, 1.088], [4.152, 0.072, 5.176], [4.188, 1.618, 7.27], [6.24, 3.237, 7.261], [6.225, 4.398, 5.121], [4.187, 5.721, 1.181], [4.201, 7.192, 3.078], [6.077, 8.632, 3.084], [6.261, 10.3, 1.096], [4.313, 5.825, 5.02], [4.184, 7.233, 7.267], [6.269, 8.814, 7.266], [6.251, 10.304, 5.122]]}}, "second_layer": {"material": "InAs0.125P0.875", "cell": "one special quasirandom structure of 32 atoms", "unstrained_a_by_Vegards_law_A": 5.91, "mean_strain_in_plane_percent": -0.42, "strain_along_growth_axis_percent": 0.28, "mean_tensile_stress_in_plane_GPa": -0.6, "mean_bond_lengths_A": {"In–As": 2.606, "In–P": 2.547}, "band_gap_eV": {"HSE06": 1.281, "HSE06 with spin–orbit coupling": 1.244}, "HSE06_valleys_above_conduction_edge_eV": {"Γ": [0.0], "L": [0.87, 0.87, 0.8, 0.8], "X": [1.03, 1.02, 1.0], "Δ": [1.1, 1.09, 1.07]}, "splitting_of_top_two_valence_bands_from_its_parents_under_this_strain_eV": 0.028, "small_cells_own_highest_level_above_the_valence_edge_eV": -0.002, "structure_before_relaxing": {"cell_A": [[8.323, 0.0, 0.0], [0.0, 11.77, 0.0], [0.0, 0.0, 8.379]], "symbols": ["In", "As", "In", "P", "In", "P", "In", "As", "In", "P", "In", "P", "In", "P", "In", "P", "In", "P", "In", "P", "In", "P", "In", "P", "In", "P", "In", "P", "In", "P", "In", "P"], "positions_A": [[0.0, 0.0, 1.047], [0.0, 1.471, 3.142], [2.081, 2.942, 3.142], [2.081, 4.414, 1.047], [0.0, 0.0, 5.237], [0.0, 1.471, 7.332], [2.081, 2.942, 7.332], [2.081, 4.414, 5.237], [0.0, 5.885, 1.047], [0.0, 7.356, 3.142], [2.081, 8.828, 3.142], [2.081, 10.299, 1.047], [0.0, 5.885, 5.237], [0.0, 7.356, 7.332], [2.081, 8.828, 7.332], [2.081, 10.299, 5.237], [4.161, 0.0, 1.047], [4.161, 1.471, 3.142], [6.242, 2.942, 3.142], [6.242, 4.414, 1.047], [4.161, 0.0, 5.237], [4.161, 1.471, 7.332], [6.242, 2.942, 7.332], [6.242, 4.414, 5.237], [4.161, 5.885, 1.047], [4.161, 7.356, 3.142], [6.242, 8.828, 3.142], [6.242, 10.299, 1.047], [4.161, 5.885, 5.237], [4.161, 7.356, 7.332], [6.242, 8.828, 7.332], [6.242, 10.299, 5.237]]}, "structure_after_relaxing": {"cell_A": [[8.323, 0.0, 0.0], [0.0, 11.77, 0.0], [0.0, 0.0, 8.382]], "symbols": ["In", "As", "In", "P", "In", "P", "In", "As", "In", "P", "In", "P", "In", "P", "In", "P", "In", "P", "In", "P", "In", "P", "In", "P", "In", "P", "In", "P", "In", "P", "In", "P"], "positions_A": [[-0.005, -0.045, 1.006], [-0.009, 1.456, 3.138], [2.123, 2.946, 3.101], [2.087, 4.427, 1.038], [0.001, -0.035, 5.281], [-0.009, 1.459, 7.341], [2.083, 2.908, 7.376], [2.086, 4.422, 5.247], [-0.002, 5.89, 1.048], [-0.006, 7.366, 3.134], [2.08, 8.831, 3.143], [2.09, 10.282, 1.041], [-0.042, 5.927, 5.238], [-0.006, 7.365, 7.343], [2.086, 8.821, 7.334], [2.09, 10.283, 5.245], [4.167, -0.008, 1.046], [4.171, 1.452, 3.137], [6.201, 2.983, 3.141], [6.236, 4.423, 1.039], [4.161, 0.002, 5.241], [4.17, 1.456, 7.34], [6.239, 2.946, 7.336], [6.235, 4.42, 5.248], [4.164, 5.899, 1.042], [4.168, 7.366, 3.134], [6.242, 8.84, 3.137], [6.233, 10.283, 1.041], [4.202, 5.936, 5.244], [4.167, 7.365, 7.343], [6.236, 8.831, 7.34], [6.233, 10.284, 5.245]]}}, "superlattice_before_relaxing": {"cell_A": [[8.323, 0.0, 0.0], [0.0, 11.77, 0.0], [0.0, 0.0, 33.326]], "symbols": ["Zn", "S", "Zn", "S", "Zn", "Te", "Zn", "Te", "Zn", "Te", "Zn", "Te", "Zn", "Te", "Zn", "Te", "Zn", "Te", "Zn", "S", "Zn", "Te", "Zn", "S", "Zn", "S", "Zn", "Te", "Zn", "Te", "Zn", "Te", "Zn", "S", "Zn", "S", "Zn", "Te", "Zn", "Te", "Zn", "Te", "Zn", "Te", "Zn", "Te", "Zn", "Te", "Zn", "Te", "Zn", "S", "Zn", "Te", "Zn", "S", "Zn", "S", "Zn", "Te", "Zn", "Te", "Zn", "Te", "In", "As", "In", "P", "In", "P", "In", "As", "In", "P", "In", "P", "In", "P", "In", "P", "In", "P", "In", "P", "In", "P", "In", "P", "In", "P", "In", "P", "In", "P", "In", "P", "In", "As", "In", "P", "In", "P", "In", "As", "In", "P", "In", "P", "In", "P", "In", "P", "In", "P", "In", "P", "In", "P", "In", "P", "In", "P", "In", "P", "In", "P", "In", "P"], "positions_A": [[8.302, 0.165, 1.225], [8.292, 1.633, 3.077], [1.935, 2.966, 2.964], [2.082, 4.431, 1.11], [8.317, 0.196, 4.98], [8.301, 1.597, 7.268], [2.089, 3.132, 7.439], [2.082, 4.414, 5.143], [8.312, 5.614, 1.062], [8.312, 7.249, 3.079], [2.276, 8.596, 3.091], [2.068, 10.293, 1.08], [8.145, 5.723, 5.152], [8.3, 7.208, 7.271], [2.055, 8.783, 7.226], [2.063, 10.299, 5.103], [4.179, 0.034, 1.033], [4.181, 1.609, 3.081], [6.37, 3.079, 3.084], [6.243, 4.415, 1.088], [4.152, 0.072, 5.176], [4.188, 1.618, 7.27], [6.24, 3.237, 7.261], [6.225, 4.398, 5.121], [4.187, 5.721, 1.181], [4.201, 7.192, 3.078], [6.077, 8.632, 3.084], [6.261, 10.3, 1.096], [4.313, 5.825, 5.02], [4.184, 7.233, 7.267], [6.269, 8.814, 7.266], [6.251, 10.304, 5.122], [8.302, 0.165, 9.506], [8.292, 1.633, 11.358], [1.935, 2.966, 11.245], [2.082, 4.431, 9.391], [8.317, 0.196, 13.262], [8.301, 1.597, 15.549], [2.089, 3.132, 15.721], [2.082, 4.414, 13.425], [8.312, 5.614, 9.343], [8.312, 7.249, 11.36], [2.276, 8.596, 11.372], [2.068, 10.293, 9.361], [8.145, 5.723, 13.433], [8.3, 7.208, 15.552], [2.055, 8.783, 15.508], [2.063, 10.299, 13.384], [4.179, 0.034, 9.314], [4.181, 1.609, 11.362], [6.37, 3.079, 11.365], [6.243, 4.415, 9.369], [4.152, 0.072, 13.458], [4.188, 1.618, 15.551], [6.24, 3.237, 15.543], [6.225, 4.398, 13.402], [4.187, 5.721, 9.462], [4.201, 7.192, 11.359], [6.077, 8.632, 11.366], [6.261, 10.3, 9.377], [4.313, 5.825, 13.302], [4.184, 7.233, 15.548], [6.269, 8.814, 15.547], [6.251, 10.304, 13.403], [8.318, 11.725, 17.569], [8.314, 1.456, 19.7], [2.123, 2.946, 19.663], [2.087, 4.427, 17.6], [0.001, 11.735, 21.843], [8.313, 1.459, 23.903], [2.083, 2.908, 23.938], [2.086, 4.422, 21.81], [8.32, 5.89, 17.61], [8.316, 7.366, 19.697], [2.08, 8.831, 19.706], [2.09, 10.282, 17.604], [8.281, 5.927, 21.801], [8.316, 7.365, 23.905], [2.086, 8.821, 23.896], [2.09, 10.283, 21.807], [4.167, 11.762, 17.608], [4.171, 1.452, 19.699], [6.201, 2.983, 19.704], [6.236, 4.423, 17.601], [4.161, 0.002, 21.804], [4.17, 1.456, 23.903], [6.239, 2.946, 23.899], [6.235, 4.42, 21.81], [4.164, 5.899, 17.604], [4.168, 7.366, 19.697], [6.242, 8.84, 19.7], [6.233, 10.283, 17.604], [4.202, 5.936, 21.806], [4.167, 7.365, 23.905], [6.236, 8.831, 23.902], [6.233, 10.284, 21.807], [8.318, 11.725, 25.951], [8.314, 1.456, 28.082], [2.123, 2.946, 28.045], [2.087, 4.427, 25.982], [0.001, 11.735, 30.225], [8.313, 1.459, 32.285], [2.083, 2.908, 32.32], [2.086, 4.422, 30.192], [8.32, 5.89, 25.992], [8.316, 7.366, 28.078], [2.08, 8.831, 28.087], [2.09, 10.282, 25.985], [8.281, 5.927, 30.182], [8.316, 7.365, 32.287], [2.086, 8.821, 32.278], [2.09, 10.283, 30.189], [4.167, 11.762, 25.99], [4.171, 1.452, 28.081], [6.201, 2.983, 28.085], [6.236, 4.423, 25.983], [4.161, 0.002, 30.185], [4.17, 1.456, 32.285], [6.239, 2.946, 32.281], [6.235, 4.42, 30.192], [4.164, 5.899, 25.986], [4.168, 7.366, 28.078], [6.242, 8.84, 28.082], [6.233, 10.283, 25.986], [4.202, 5.936, 30.188], [4.167, 7.365, 32.287], [6.236, 8.831, 32.284], [6.233, 10.284, 30.189]]}, "superlattice_after_relaxing": {"cell_A": [[8.323, 0.0, 0.0], [0.0, 11.77, 0.0], [0.0, 0.0, 33.326]], "symbols": ["Zn", "S", "Zn", "S", "Zn", "Te", "Zn", "Te", "Zn", "Te", "Zn", "Te", "Zn", "Te", "Zn", "Te", "Zn", "Te", "Zn", "S", "Zn", "Te", "Zn", "S", "Zn", "S", "Zn", "Te", "Zn", "Te", "Zn", "Te", "Zn", "S", "Zn", "S", "Zn", "Te", "Zn", "Te", "Zn", "Te", "Zn", "Te", "Zn", "Te", "Zn", "Te", "Zn", "Te", "Zn", "S", "Zn", "Te", "Zn", "S", "Zn", "S", "Zn", "Te", "Zn", "Te", "Zn", "Te", "In", "As", "In", "P", "In", "P", "In", "As", "In", "P", "In", "P", "In", "P", "In", "P", "In", "P", "In", "P", "In", "P", "In", "P", "In", "P", "In", "P", "In", "P", "In", "P", "In", "As", "In", "P", "In", "P", "In", "As", "In", "P", "In", "P", "In", "P", "In", "P", "In", "P", "In", "P", "In", "P", "In", "P", "In", "P", "In", "P", "In", "P", "In", "P"], "positions_A": [[8.307, 0.265, 1.135], [8.293, 1.668, 3.053], [1.935, 3.009, 2.927], [2.079, 4.467, 1.055], [8.324, 0.222, 4.941], [8.311, 1.624, 7.217], [2.101, 3.154, 7.383], [2.09, 4.453, 5.099], [8.324, 5.735, 0.843], [8.318, 7.267, 2.981], [2.279, 8.618, 3.097], [2.076, 10.358, 1.114], [8.159, 5.775, 5.085], [8.301, 7.251, 7.219], [2.064, 8.812, 7.215], [2.069, 10.331, 5.089], [4.178, 0.128, 0.858], [4.188, 1.642, 2.99], [6.377, 3.126, 3.092], [6.26, 4.465, 1.098], [4.153, 0.115, 5.1], [4.199, 1.639, 7.218], [6.252, 3.257, 7.216], [6.236, 4.445, 5.098], [4.189, 5.832, 1.036], [4.205, 7.223, 3.026], [6.085, 8.653, 3.062], [6.258, 10.36, 1.088], [4.318, 5.857, 4.96], [4.191, 7.268, 7.21], [6.267, 8.858, 7.232], [6.253, 10.34, 5.082], [8.302, 0.182, 9.437], [8.292, 1.677, 11.267], [1.931, 3.016, 11.19], [2.086, 4.468, 9.33], [8.313, 0.194, 13.115], [8.291, 1.581, 15.373], [2.068, 3.122, 15.662], [2.076, 4.441, 13.388], [8.316, 5.656, 9.291], [8.313, 7.263, 11.339], [2.271, 8.624, 11.371], [2.073, 10.32, 9.35], [8.149, 5.776, 13.452], [8.292, 7.392, 15.516], [2.076, 8.962, 15.642], [2.053, 10.323, 13.376], [4.183, 0.067, 9.28], [4.18, 1.657, 11.327], [6.373, 3.126, 11.31], [6.245, 4.454, 9.313], [4.145, 0.079, 13.393], [4.18, 1.593, 15.517], [6.236, 3.248, 15.473], [6.233, 4.432, 13.351], [4.188, 5.761, 9.399], [4.197, 7.22, 11.3], [6.082, 8.649, 11.364], [6.258, 10.321, 9.362], [4.311, 5.841, 13.224], [4.18, 7.391, 15.381], [6.231, 8.998, 15.668], [6.251, 10.331, 13.386], [8.31, 11.637, 17.657], [8.312, 1.427, 19.739], [2.121, 2.915, 19.668], [2.081, 4.386, 17.607], [-0.004, 11.712, 21.899], [8.31, 1.436, 23.964], [2.079, 2.887, 23.974], [2.081, 4.382, 21.834], [8.309, 5.785, 17.822], [8.312, 7.356, 19.801], [2.074, 8.818, 19.726], [2.087, 10.222, 17.594], [8.275, 5.884, 21.873], [8.313, 7.325, 23.961], [2.083, 8.781, 23.925], [2.085, 10.255, 21.844], [4.162, 11.669, 17.774], [4.166, 1.427, 19.786], [6.196, 2.949, 19.666], [6.231, 4.374, 17.544], [4.159, -0.029, 21.88], [4.167, 1.438, 23.958], [6.236, 2.925, 23.921], [6.231, 4.376, 21.808], [4.164, 5.816, 17.74], [4.162, 7.353, 19.762], [6.239, 8.823, 19.732], [6.223, 10.227, 17.619], [4.198, 5.897, 21.86], [4.165, 7.321, 23.964], [6.234, 8.791, 23.935], [6.231, 10.256, 21.851], [8.315, 11.701, 26.02], [8.313, 1.386, 28.192], [2.122, 2.879, 28.086], [2.085, 4.384, 26.037], [0.001, 11.712, 30.396], [8.318, 1.469, 32.467], [2.084, 2.901, 32.329], [2.087, 4.397, 30.203], [8.318, 5.849, 26.04], [8.316, 7.354, 28.093], [2.08, 8.82, 28.11], [2.087, 10.256, 26.007], [8.281, 5.886, 30.161], [8.321, 7.182, 32.323], [2.079, 8.631, 32.206], [2.09, 10.242, 30.237], [4.166, 11.729, 26.027], [4.172, 1.392, 28.125], [6.202, 2.922, 28.131], [6.234, 4.379, 26.032], [4.164, -0.023, 30.256], [4.173, 1.477, 32.317], [6.247, 2.932, 32.311], [6.236, 4.391, 30.22], [4.163, 5.865, 26.06], [4.168, 7.348, 28.147], [6.242, 8.83, 28.102], [6.232, 10.257, 26.007], [4.202, 5.904, 30.257], [4.171, 7.202, 32.441], [6.252, 8.635, 32.2], [6.236, 10.242, 30.232]]}, "run_times": ["r²SCAN+rVV10 relaxation of a strained layer in VASP, 2 runs (32 atoms): 1,317 to 4,458 s each on 16 vCPUs (AMD EPYC, Intel Xeon).", "r²SCAN and HSE06 levels of a strained layer in VASP, 2 runs (32 atoms): 1,624 to 2,314 s each on 16 vCPUs (AMD EPYC).", "r²SCAN levels of a strained layer, without and with spin–orbit coupling, in VASP, 2 runs (32 atoms): 808 to 1,018 s each on 16 vCPUs (AMD EPYC, Intel Xeon).", "r²SCAN relaxation of the superlattice in VASP (128 atoms): 3,263 s on 60 vCPUs (Intel Xeon)."]}